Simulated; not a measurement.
{"formula": "Ba7AgSb2O2", "space_group": "I4/mmm", "property": "Mössbauer parameters", "of": {"nucleus": "121Sb"}, "method": {"name": "r²SCAN+rVV10", "program": "dft", "known_error": "In our tests its isomer shifts missed 16 measured ones by 0.5 mm/s on average, and its quadrupole couplings missed 83 measured ones of various elements, three of them Sb's, by 10% in the median."}, "notes": ["The parameters are for atoms at rest. Velocities are for the γ ray of 37.13 keV. The coupling is eQVzz, for the ground level's tabulated quadrupole moment Q of −543 mb (Stone, IAEA, INDC(NDS)-0833, 2021).", "The hyperfine field rests on the calculated magnetic order, leaves out its orbital and dipolar parts, and isn't given as a value. At Sb in Pd₂MnSb it was 15% too large (Phys. Rev. C 13, OSTI 7362589).", "The isomer shift is against InSb, from the density at the nucleus by a straight line that is fitted to the measured shifts of 16 sites. In our tests that line put InSb itself at +0.47 mm/s, and not at zero. How well it ranks similar crystals hasn't been tested.", "Spin–orbit coupling is left out, which can move the gradients at and beside Sb. In our tests it moved some heavy elements' by next to nothing, and Bi's in Bi₂Se₃ by over half.", "The gradients are those of the magnetic state, whose order, uneven filling of the orbitals or slight distortion can give a site a gradient or an asymmetry that the structure's symmetry forbids.", "The remaining notes are on the crystal's structure and ground state.", "r²SCAN+rVV10 can give a metal moments that are too large, or that the real one lacks, and can choose the wrong order."], "caution": "The crystal's structure or ground state is in some doubt; see the notes after the results.", "structure": {"cell": {"a": 5.314, "c": 29.041}, "sites": [["Ba", "2a", 0, 0, 0], ["Ba", "4e", 0, 0, 0.2007], ["Ba", "8g", 0, 0.5, 0.096], ["Ag", "2b", 0, 0, 0.5], ["Sb", "4e", 0, 0, 0.3209], ["O", "4e", 0, 0, 0.096]], "relaxed_in": "r²SCAN+rVV10", "starting_structure": "a calculated one from the Alexandria database"}, "values": {"sites": {"Sb": {"isomer_shift_mm_per_s": 1.21, "quadrupole_coupling_mm_per_s": 2.48, "Vzz_1e21_V_per_m2": -5.65, "asymmetry": 0.07, "Vzz_axis": "along c (towards a neighbouring Ba)", "contact_hyperfine_field_T": null}}}, "ground_state": {"method": "r²SCAN+rVV10", "program": "dft", "energy_above_hull_meV_per_atom": 41, "magnetic_order": "antiferromagnetic"}, "notes_on_the_results": {"notes": ["At Sb the calculation gives a contact hyperfine field of size 0.2 T.", "By Löwdin's projections, Sb's valence shell holds 1.53 s and 3.98 p electrons, of which the p orbital along the axis of Vzz holds 1.34 electrons, and the two across it 1.32 each on average. These counts move charge from anions to cations, so they compare only between sites with like neighbours, and to about 0.03 electron. In our tests an imbalance of under 0.2 electron followed the gradient poorly. In a few test crystals an s electron was worth about −19 mm/s of shift, and a p electron +1.", "The remaining notes are on the crystal's structure and ground state.", "In its magnetic order, a distortion strains the crystal by up to 0.4% and shifts atoms by up to 0.03 Å, which is averaged out in the structure that is given.", "The ground state's bands, in r²SCAN+rVV10, touch or overlap only slightly, and that functional can close a real gap."]}, "run_times": {"this_property": ["r²SCAN+rVV10 single point with electric field gradients, with its SCF unconverged (24 atoms, 240 k-points, spin-polarised): 21 min on 16 vCPUs (Intel Xeon).", "r²SCAN+rVV10 single point with electric field gradients, 2 runs (24 atoms, spin-polarised): 9.2 min (240 k-points) and 26 min (144 k-points) on 16 vCPUs (Intel Xeon).", "r²SCAN+rVV10 single point (24 atoms, 144 k-points, spin-polarised): 31 min on 16 vCPUs (Intel Xeon).", "Together these used 23 vCPU-hours."]}}